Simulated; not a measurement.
{"step": "Ru(acac)2(CO)2* → Ru(CH3C(O)CHC(CH2)O)(acac)(CO)2* + H*", "abbreviations": {"acac": "acetylacetonate, C5H7O2"}, "face": "Ru(0001)", "about": "Part of a network of reactions for the thermal atomic layer deposition of Ru on itself. The slab was cut from the crystal at rev-vdW-DF2's lattice (a = 2.711, c = 4.276 Å), and is 6.4 Å thick, with its lowest 50% of atoms held. In rev-vdW-DF2's tests of this slab with Cl, CO and an adatom, a finer k-mesh than the energies' moved an energy of adsorption by up to 0.01 eV (0.5%), a wider cell (where the site was the same) by 0.01 eV (0.6%), and more held layers by 0.07 eV (3.3%), where the percentages are of those energies' mean size.", "method": "Plane-wave PAW DFT in our DFT code. rev-vdW-DF2 made the structures and vibrations, from starts that learned potentials proposed, and r²SCAN+rVV10, optB88-vdW and RPBE are single points on those structures. optB88-vdW is close kin to rev-vdW-DF2, so their agreement shows little, and RPBE has no dispersion, so it binds large fragments too weakly. A star marks what is adsorbed. Each fragment is alone in its cell on a clean face, where a film that grows is crowded and rough. Energies are electronic, with no zero-point energy unless they say so. The slab is Ru100, with its lowest 50 atoms held, in a cell of 1.59 nm² by 27.5 Å, with a dipole correction. Its k-mesh is 2×2 shifted for structures and 3×3 shifted for energies, which are extrapolated from a Gaussian smearing of 0.2 eV. Each energy had a search for lower electronic states. rev-vdW-DF2's also tested for a magnet, and the other methods have spin only where it found one. Wavenumbers are with the slab held still, so by the reduced mass the stretch of a bond to one of its atoms is too low, by up to about half where that atom is much the lighter. Reactants and products are each at their lowest found, and apart, from runs that aren't among those timed here. For a metal complex that any cycle doses, a whole silane, H2, O2, O3 and N2O, that is only among the forms in which it lands from the gas. Free molecules and solids were relaxed in rev-vdW-DF2 too, in cells and meshes of their own, and each method has one cutoff for them and the slab. Atoms count as bonded within 1.22 times the sum of their covalent radii plus 0.1 Å, and hollows of different stacking aren't told apart.", "search": "The learned potential PET-MAD began 18 scans and 40 guesses with the bonds half made, and refined the lowest, which it also tried at 24 other places. Another learned potential climbed from 32 copies of the lowest tops. DFT tried 3 of the lowest paths, and a lower one may exist. Moves between sites and conformers are taken to be faster than the step. One calculator jumped between all these structures, which is the likely cause of any warning on its trajectory's energy.", "known_errors": ["Against 15 barriers of small molecules on Ru, Rh, Ir and NiAl, derived from measurements (three are those of functionals that match molecular beams, one of them RPBE), the mean absolute error was 0.41 eV (46% of the mean size) in rev-vdW-DF2, 0.50 (55%) in r²SCAN+rVV10, 0.35 (39%) in optB88-vdW and 0.16 (18%) in RPBE. On average rev-vdW-DF2 put the 7 from the gas 0.56 eV (77%) too low, the 5 splittings on the surface 0.29 eV (31%) too low and the 3 recombinations 0.28 eV (22%) too high. In rev-vdW-DF2, 29 differences between them of over 0.2 eV (0.87 on average) were 58% off, and 86% had the right sign. So rev-vdW-DF2 missed our pass mark (0.2 eV and 25%, with differences under 50% off and 85% right in sign). RPBE met it. Trends between faces are barely tested. No measured case had a halogen, a precursor or a large ligand, or was on Mo or a silicide.", "In all 26 whole reactions that were checked against tabulated enthalpies (of metal halides, carbonyls and RuO₄), all four methods put the way from the gaseous precursor to the film too far uphill, by a mean 1.6 to 1.9 eV a molecule (47% to 57% of the mean size). Their spread doesn't show this error, and how it's shared among the steps is unknown.", "A random 162 steps were searched again on PET-MAD alone, about three times as hard and from another seed. In rev-vdW-DF2 its top was over 0.1 eV lower (about 14% of a typical barrier) in 24, and that much higher in 11. Only 10 of the lower ones were converged saddles that lead to the products, and those were at most 0.5 eV lower.", "As a test of the program alone, VASP made r²SCAN+rVV10 single points on the same structures for 1099 steps of smaller fragments without spin. Its barriers differed from our DFT code's by a mean 0.004 eV (0.6% of their mean size), and by at most 0.03."], "outcome": "The top is a saddle that was converged on DFT's forces, with a negative curvature along its mode. DFT relaxations from its two sides gave the structures before and after it. Those could stop at 0.05 eV/Å, so either may be a shelf and no true minimum.", "top_above_the_reactants_eV": {"rev-vdW-DF2": 0.04, "r²SCAN+rVV10": 0.05, "optB88-vdW": 0.07, "RPBE": 0.06, "range": "0.03 eV, of values near zero (0.03 eV without RPBE)"}, "top_above_the_free_molecule_eV": {"rev-vdW-DF2": -2.84, "r²SCAN+rVV10": -3.65, "optB88-vdW": -2.69, "RPBE": 0.58, "range": "4.23 eV, 173% of their mean size (0.96 eV without RPBE)", "signs": "differ, but only by RPBE's"}, "reaction_energy_eV": {"rev-vdW-DF2": -1.63, "r²SCAN+rVV10": -1.8, "optB88-vdW": -1.52, "RPBE": -0.78, "range": "1.02 eV, 71% of their mean size (0.28 eV without RPBE)", "signs": "agree"}, "rates": {"about": "By transition-state theory, at kT/h over the highest in free energy of the top and the two sides, with no tunnelling, diffusion or count of equivalent paths. Where two fragments meet, a constant is per site, and is to be multiplied by both coverages. The adsorbate's atoms vibrate harmonically on a rigid slab, with imaginary modes and those under 50 cm⁻¹ raised to that, which understates the entropy of what is loosely bound.", "°C": [200, 300, 400], "forward": {"rev-vdW-DF2_zero_point_change_to_the_top_eV": -0.09, "rev-vdW-DF2_prefactor_over_the_top_at_300_°C_per_s": "6.6e+12", "log10_rate_constant_per_s": {"rev-vdW-DF2": [13.0, 13.1, 13.1], "r²SCAN+rVV10": [13.0, 13.1, 13.1], "optB88-vdW": [13.0, 13.0, 13.0], "RPBE": [13.0, 13.0, 13.1], "range": [0.0, 0.1, 0.1], "range_without_RPBE": [0.0, 0.1, 0.1]}}, "backward": {"rev-vdW-DF2_zero_point_change_to_the_top_eV": 0.08, "rev-vdW-DF2_prefactor_over_the_top_at_300_°C_per_s": "2.9e+13", "log10_rate_constant_per_s": {"rev-vdW-DF2": [-5.5, -2.1, 0.3], "r²SCAN+rVV10": [-7.3, -3.6, -1.0], "optB88-vdW": [-4.3, -1.2, 1.0], "RPBE": [3.6, 5.4, 6.6], "range": [10.9, 9.0, 7.6], "range_without_RPBE": [3.0, 2.4, 2.0]}}, "from_the_gas": {"about": "Of an ideal gas that is trapped at every collision, and then either leaves or takes this step, on 15 sites a nm².", "collisions_per_site_and_s_at_10_Pa": [4300.0, 3900.0, 3600.0], "log10_chance_per_collision": {"rev-vdW-DF2": [0.0, 0.0, 0.0], "r²SCAN+rVV10": [0.0, 0.0, 0.0], "optB88-vdW": [0.0, 0.0, 0.0], "RPBE": [-13.2, -12.4, -11.7], "range": [13.2, 12.4, 11.7], "range_without_RPBE": [0.0, 0.0, 0.0]}}}, "in_rev-vdW-DF2": {"apart": {"Ru(acac)2(CO)2*": "Ru to 1 Ru; O to 1 Ru (×3); C to 1 Ru (×2); H to 1 Ru; C to 2 Ru", "Ru(CH3C(O)CHC(CH2)O)(acac)(CO)2*": "Ru to 2 Ru; C to 1 Ru (×4); O to 1 Ru (×3); H to 1 Ru", "H*": "H to 3 Ru"}, "along_the_path": {"before": {"eV_against_the_top_on_the_structures_mesh": -0.05, "parting_C11–H14_Å": 1.18, "bonded": "Ru to 1 Ru; O to 1 Ru (×3); C to 1 Ru (×2); H to 1 Ru; C to 2 Ru"}, "top": {"eV_against_the_top_on_the_structures_mesh": 0.0, "parting_C11–H14_Å": 1.41, "bonded": "Ru to 1 Ru; C to 1 Ru (×4); O to 1 Ru (×3); H to 1 Ru; C to 2 Ru"}, "after": {"eV_against_the_top_on_the_structures_mesh": -0.58, "parting_C11–H14_Å": 2.33, "bonded": "Ru to 1 Ru; O to 1 Ru (×3); C to 1 Ru (×2); H to 3 Ru; C to 2 Ru"}}, "at_the_top": {"bonds_to_the_slab_Å": {"Ru1–Ru(s)": [2.91], "C6–Ru(s)": [2.52], "O7–Ru(s)": [2.1], "C8–Ru(s)": [2.2], "C10–Ru(s)": [2.44], "C11–Ru(s)": [2.31], "H14–Ru(s)": [1.72], "O15–Ru(s)": [2.08], "C32–Ru(s)": [1.91, 2.53], "O33–Ru(s)": [2.3]}, "own_bonds_Å": {"C2–C6": 1.5, "Ru1–O7": 2.13, "C6–O7": 1.36, "C6–C8": 1.43, "C8–C10": 1.45, "C10–C11": 1.46, "Ru1–O15": 2.15, "C10–O15": 1.36, "C16–C20": 1.51, "Ru1–O21": 2.07, "C20–O21": 1.28, "C20–C22": 1.4, "C22–C24": 1.41, "C24–C25": 1.5, "Ru1–O29": 2.05, "C24–O29": 1.28, "Ru1–C30": 1.83, "C30–O31": 1.16, "Ru1–C32": 2.14, "C32–O33": 1.22}, "bader_charge_e": -0.99, "bader_charges_e": {"Ru1": 1.23, "C2": -0.01, "C6": 0.53, "O7": -1.05, "C8": -0.1, "C10": 0.51, "C11": -0.1, "O15": -1.07, "C16": 0.02, "C20": 0.73, "O21": -1.08, "C22": -0.05, "C24": 0.75, "C25": 0.02, "O29": -1.06, "C30": 0.95, "O31": -1.11, "C32": 0.57, "O33": -1.1}, "work_function_eV": {"clean": 5.29, "with_it": 4.09}, "d_band_centre_of_the_bonded_atoms_when_clean_eV": -1.46, "largest_move_of_a_slab_atom_Å": 0.16, "wavenumbers_cm-1": "721i 18 44 49 58 64 70 83 98 101 104 113 134 147 161 189 194 222 242 246 250 258 266 274 280 294 303 322 338 371 398 403 430 436 443 466 501 527 538 542 554 567 597 601 622 649 673 678 771 777 843 871 890 928 938 962 984 1001 1009 1015 1020 1070 1091 1114 1185 1222 1256 1263 1271 1330 1345 1347 1364 1391 1397 1413 1419 1425 1427 1445 1456 1512 1529 1540 1711 1974 2561 2926 2936 2950 2983 3006 3007 3040 3051 3053 3054 3061 3111", "structure_Å": "Ru1 0.00 0.00 2.86; C2 -1.72 -3.86 2.70; H3 -1.13 -3.88 3.63; H4 -2.74 -4.23 2.89; H5 -1.17 -4.60 2.05; C6 -1.71 -2.45 2.18; O7 -0.46 -1.93 2.08; C8 -2.92 -1.69 2.21; H9 -3.78 -2.20 2.67; C10 -3.03 -0.25 2.09; C11 -4.27 0.43 2.44; H12 -4.09 1.38 2.95; H13 -5.00 -0.20 2.96; H14 -5.16 0.99 1.51; O15 -1.91 0.52 2.01; C16 -2.73 -0.75 6.17; H17 -2.11 -1.44 6.76; H18 -3.45 -1.36 5.60; H19 -3.29 -0.09 6.85; C20 -1.86 0.02 5.22; O21 -1.22 -0.71 4.38; C22 -1.81 1.42 5.28; H23 -2.44 1.90 6.02; C24 -0.97 2.25 4.52; C25 -1.05 3.75 4.68; H26 -0.04 4.17 4.76; H27 -1.50 4.17 3.77; H28 -1.65 4.04 5.55; O29 -0.10 1.88 3.66; C30 1.52 -0.56 3.71; O31 2.46 -0.95 4.28; C32 1.45 1.16 1.80; O33 2.18 2.04 2.22; Ru(s) 1.02 0.29 0.16; Ru(s) -3.01 -2.07 0.04; Ru(s) -0.26 -2.04 -0.01; Ru(s) -4.38 0.32 0.14; Ru(s) -1.66 0.38 -0.05; Ru(s) 2.44 2.67 0.03"}}, "notes": ["Ru(acac)2(CO)2* is taken as it lands from the gas, with no full bond from its Ru to the slab. A form with one may be much lower, and may be the one in which it lands on another face.", "Whatever has over nine atoms other than H is in a wider cell than the rest. Each energy is taken against its own cell's clean slab.", "In RPBE the reactant lies above the free molecule at this structure, so that method's rates here mean little."], "run_times": ["a search for a fragment's poses with the learned potential PET-MAD (133 atoms): 1,183 s on 16 vCPUs (AMD EPYC).", "a search for a step's saddles with the learned potential PET-MAD (133 atoms): 870 s on 16 vCPUs (AMD EPYC).", "rev-vdW-DF2 search for a saddle and its ends in our DFT code, with the learned potential PET-MAD choosing the steps (133 atoms): 1,766 s on 16 vCPUs (AMD EPYC).", "rev-vdW-DF2 relaxation of a slab in our DFT code (100 atoms): 82 s on 16 vCPUs (AMD EPYC).", "rev-vdW-DF2 single point on a slab in our DFT code, with a search for lower electronic states, 3 runs (100 to 133 atoms): 43 to 1,062 s each on 16 vCPUs (AMD EPYC).", "r²SCAN+rVV10 single point on a slab in our DFT code, with a search for lower electronic states, 2 runs (100 to 133 atoms): 330 to 407 s each on 16 vCPUs (AMD EPYC).", "optB88-vdW single point on a slab in our DFT code, with a search for lower electronic states, 2 runs (100 to 133 atoms): 94 to 140 s each on 16 vCPUs (AMD EPYC).", "RPBE single point on a slab in our DFT code, with a search for lower electronic states, 2 runs (100 to 133 atoms): 73 to 103 s each on 16 vCPUs (AMD EPYC).", "searches for saddles and their ends with a learned potential, and not DFT (133 atoms): 19 s on one shared H100.", "rev-vdW-DF2 force constants of an adsorbate by finite differences in our DFT code, 6 runs (133 atoms): 1,082 to 1,498 s each on 16 vCPUs (AMD EPYC)."]}